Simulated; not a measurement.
{"material": "amorphous Zn₆₁In₃₃W₆ oxide", "family": "amorphous oxide semiconductors", "design": {"base": "Zn", "second": "W", "second_percent": 6, "third": "In", "third_percent": 33, "fourth": null, "fourth_percent": 0}, "nominal_atomic_percent": {"In": 14.44, "O": 56.24, "W": 2.63, "Zn": 26.7}, "method": "One cell of this glass, which learned potentials quenched from the melt and DFT then relaxed. One cell's values scatter about the glass's. Springs kept the hot anions from pairing. So fast a quench leaves more disorder than a real glass has, and the composition may really crystallise or unmix. VASP then calculated the cells in r²SCAN+rVV10 at one k-point, without spin. A cell counts as relaxed if no force is over 0.15 eV/Å. A learned potential proposes how the ions follow a strain or a field, and directions in which it slides are pinned. That can leave one cell's modulus a fifth too high. The moduli are Voigt's averages, an upper bound. Neighbours are counted within 1.32 times the cation's usual distance to its three nearest anions, and their means are over the cations. The mean bond length averages each kind of bond's median. The formation energy is from the elements' crystals and molecules, whose runs had their own cutoff and k-meshes, with no correction. The electrons' responses are plain r²SCAN's. ε∞ is from our DFT code, by perturbation theory on a 3×3×3 mesh, with the cells as VASP had relaxed them. The ions' part of κ is VASP's, with Born charges from a finite field at one k-point. The spectrum is VASP's, of independent electrons on a 3×3×3 mesh, with the empty bands raised by HSE06's shift. Tauc's line is fitted where α is 30,000 to 200,000 per cm, and no gap is given where it ends well below the cells' lowest transitions. The index is at 633 nm, from our DFT code's ε∞, with that spectrum's dispersion.", "check_against_measurements": {"summary": "Against measurements on dense films and bulk glasses of oxides and oxynitrides, this method's mean error, and its root-mean-square error in a change, were: density 1% low and 5% (45 cases); Young's modulus 18% low and 21% (29 cases); index 1% high and 3% (34 cases); dielectric constant κ 3% low and 37% (76 cases); Tauc gap 13% low and 23% (31 cases, and 1 with no value). Over amorphous materials of all sorts, they were 1% high and 2% for 50 bond lengths, and 1% high and 13% for 53 coordination numbers. No formation energy or thermal conductivity was compared. Those cases had ε∞ from VASP's finite field at one k-point, so the index and κ with our DFT code's ε∞ haven't been compared with measurements.", "properties": {"density": {"bar": "met", "least_change_taken_as_resolved": "12%"}, "Young's modulus": {"bar": "missed, with an error in a change of 21% (23% among films), against a bar of 11% and 64% for predicting no change", "least_change_taken_as_resolved": "26%"}, "refractive index": {"bar": "missed, with an error in a change of 4.1% among films, against a bar of 3.5% and 19% for predicting no change", "least_change_taken_as_resolved": "7%"}, "dielectric constant κ": {"bar": "missed, with an error in a change of 37% (45% among films), against a bar of 15% and 90% for predicting no change", "least_change_taken_as_resolved": "57%"}, "mean bond length": {"bar": "missed, with an error in a change of 2.7% among films, against a bar of 2% and 22% for predicting no change", "least_change_taken_as_resolved": "4%"}, "mean coordination number": {"bar": "missed, with an error in a change of 13% (15% among films), against a bar of 10% and 69% for predicting no change", "least_change_taken_as_resolved": "17%"}}}, "atoms_in_the_cell": {"In": 14, "O": 57, "W": 3, "Zn": 27}, "density_g_per_cm3": 6.14, "youngs_modulus_gpa": 89.88, "mean_coordination": 4.659, "mean_bond_length_angstrom": 2.043, "formation_energy_ev_per_atom": -1.697, "static_dielectric_constant": 13.391, "refractive_index": 2.117, "bulk_modulus_gpa": 89.68, "shear_modulus_gpa": 33.714, "electronic_dielectric_constant": 4.233, "hse06_gap_between_levels_at_gamma_ev": 2.74, "failures": [], "structure_from_the_learned_potential": {"cubic_cell_side_angstrom": 10.987, "positions_angstrom": {"In": [[2.084, 4.774, 7.433], [1.321, 0.341, 3.271], [10.642, 5.625, 4.629], [6.974, 6.469, 7.928], [6.077, 8.419, 0.017], [10.557, 1.837, 8.849], [4.558, 5.236, 9.419], [3.495, 2.145, 5.494], [7.153, 3.448, 10.103], [8.132, 3.181, 4.321], [7.583, 8.023, 5.127], [1.315, 7.064, 9.777], [10.652, 9.548, 0.11], [0.194, 6.679, 1.829]], "O": [[9.505, 4.205, 5.725], [4.597, 0.548, 4.976], [10.852, 2.969, 0.626], [0.42, 3.794, 8.456], [6.755, 7.4, 1.862], [3.598, 3.014, 7.413], [9.554, 5.52, 2.685], [6.969, 4.291, 3.038], [10.902, 10.505, 4.667], [5.771, 6.903, 9.603], [5.156, 9.681, 7.313], [6.463, 6.375, 5.859], [1.585, 10.001, 7.344], [3.984, 0.211, 9.205], [2.571, 9.737, 3.019], [4.036, 4.26, 1.925], [7.17, 10.18, 0.986], [4.202, 3.972, 4.818], [0.687, 7.393, 3.791], [8.956, 6.089, 8.441], [7.18, 9.338, 9.46], [4.039, 5.657, 7.288], [10.587, 10.976, 1.904], [10.082, 1.496, 6.815], [4.969, 3.352, 10.505], [10.524, 8.234, 9.359], [4.418, 8.594, 1.141], [7.557, 10.793, 6.227], [1.2, 4.956, 2.787], [2.71, 8.619, 9.097], [7.656, 1.143, 3.503], [4.915, 1.458, 1.513], [1.014, 6.669, 7.625], [10.978, 5.663, 10.904], [1.53, 1.101, 8.63], [4.058, 6.523, 3.734], [8.722, 2.943, 8.728], [2.548, 2.655, 10.712], [7.712, 8.419, 7.217], [6.302, 4.469, 8.386], [7.85, 1.929, 0.451], [9.671, 7.285, 5.675], [1.308, 4.491, 5.49], [2.334, 2.088, 2.318], [3.252, 8.195, 5.656], [8.704, 9.185, 3.789], [8.048, 5.117, 0.13], [6.834, 2.766, 5.932], [1.701, 10.487, 10.778], [9.488, 7.954, 0.919], [1.588, 1.513, 5.105], [9.811, 0.29, 10.13], [6.98, 0.739, 8.577], [2.514, 5.309, 9.664], [5.875, 9.099, 4.35], [1.283, 8.065, 0.689], [10.153, 2.402, 3.643]], "W": [[2.377, 10.466, 9.079], [3.704, 2.701, 1.169], [6.808, 10.039, 7.742]], "Zn": [[0.524, 0.25, 6.353], [0.558, 3.186, 2.496], [6.76, 0.956, 1.785], [5.259, 4.867, 3.436], [8.001, 1.864, 7.164], [5.43, 3.983, 6.644], [9.283, 6.714, 10.302], [10.094, 7.479, 7.58], [9.609, 4.414, 7.718], [7.665, 5.743, 2.006], [8.143, 8.832, 2.018], [2.108, 8.131, 7.128], [10.461, 8.687, 4.546], [5.146, 8.054, 2.844], [2.51, 7.999, 3.86], [0.005, 2.778, 5.467], [4.543, 6.695, 5.725], [9.38, 0.236, 3.617], [2.658, 4.951, 4.012], [2.717, 9.304, 1.135], [7.809, 0.148, 10.324], [6.439, 0.184, 4.627], [3.519, 2.16, 9.083], [9.63, 4.387, 0.903], [1.085, 4.041, 10.353], [9.742, 1.409, 0.859], [4.273, 9.756, 5.43]]}}, "structure_relaxed_by_dft": {"cubic_cell_side_angstrom": 10.936, "positions_angstrom": {"In": [[2.07, 4.734, 7.405], [1.286, 0.302, 3.333], [10.541, 5.596, 4.646], [6.953, 6.486, 7.878], [6.046, 8.418, 0.039], [10.458, 1.84, 8.87], [4.546, 5.272, 9.366], [3.46, 2.135, 5.516], [7.13, 3.45, 10.043], [8.082, 3.145, 4.277], [7.525, 7.992, 5.088], [1.334, 7.057, 9.734], [10.662, 9.519, 0.119], [0.201, 6.602, 1.802]], "O": [[9.427, 4.161, 5.72], [4.514, 0.554, 4.898], [10.782, 2.92, 0.582], [0.42, 3.763, 8.406], [6.747, 7.392, 1.878], [3.592, 2.999, 7.412], [9.52, 5.441, 2.684], [6.927, 4.259, 3.001], [10.831, 10.433, 4.726], [5.777, 6.911, 9.576], [5.074, 9.673, 7.258], [6.445, 6.321, 5.806], [1.827, 9.984, 7.224], [4.015, 0.288, 9.194], [2.562, 9.676, 3.054], [4.015, 4.161, 1.868], [7.112, 10.141, 0.983], [4.166, 3.953, 4.808], [0.667, 7.298, 3.766], [8.929, 6.128, 8.399], [7.115, 9.337, 9.407], [3.979, 5.682, 7.261], [10.529, 10.87, 1.95], [10.023, 1.462, 6.821], [5.001, 3.327, 10.409], [10.556, 8.3, 9.274], [4.376, 8.497, 1.149], [7.493, 10.812, 6.206], [1.257, 4.891, 2.641], [2.755, 8.595, 9.096], [7.584, 1.13, 3.474], [4.813, 1.32, 1.4], [1.019, 6.64, 7.577], [10.914, 5.639, 10.815], [1.398, 0.993, 8.622], [4.032, 6.453, 3.66], [8.676, 2.969, 8.697], [2.567, 2.61, 10.605], [7.641, 8.432, 7.164], [6.277, 4.496, 8.315], [7.811, 1.946, 0.47], [9.588, 7.25, 5.657], [1.274, 4.47, 5.445], [2.256, 2.015, 2.335], [3.247, 8.109, 5.584], [8.657, 9.142, 3.773], [7.998, 5.126, 0.113], [6.779, 2.746, 5.876], [1.743, 10.445, 10.762], [9.466, 7.919, 0.89], [1.558, 1.507, 5.121], [9.748, 0.283, 10.127], [6.879, 0.806, 8.549], [2.519, 5.299, 9.65], [5.83, 9.07, 4.352], [1.298, 8.007, 0.724], [10.078, 2.345, 3.634]], "W": [[2.417, 10.458, 9.038], [3.596, 2.592, 1.173], [6.728, 10.043, 7.702]], "Zn": [[0.542, 0.21, 6.415], [0.497, 3.166, 2.483], [6.679, 0.971, 1.761], [5.2, 4.802, 3.369], [7.975, 1.875, 7.108], [5.422, 4.007, 6.57], [9.222, 6.711, 10.251], [10.08, 7.517, 7.536], [9.568, 4.439, 7.704], [7.638, 5.735, 2.009], [8.142, 8.818, 1.988], [2.218, 8.056, 7.139], [10.422, 8.622, 4.505], [5.13, 8.031, 2.854], [2.497, 7.89, 3.801], [10.921, 2.742, 5.48], [4.525, 6.627, 5.651], [9.296, 0.2, 3.662], [2.613, 4.885, 3.963], [2.717, 9.293, 1.149], [7.765, 0.17, 10.276], [6.358, 0.192, 4.603], [3.993, 2.227, 9.093], [9.566, 4.343, 0.834], [1.107, 4.014, 10.301], [9.667, 1.363, 0.939], [4.163, 9.724, 5.367]]}}, "run_times": ["r²SCAN response to a field in our DFT code, 4 runs (101 to 102 atoms): 29 to 42 s each on one H100."]}